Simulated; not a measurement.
{"formula": "C22H8F8I4", "space_group": "P-1", "property": "spin–orbit splittings at the band edges", "method": {"name": "r²SCAN with spin–orbit coupling", "program": "dft", "known_error": "In our tests on 11 semiconductors with no atom heavier than tellurium, r²SCAN's split-off energies were typically 5% under the measured ones (in Carrier and Wei, arXiv:cond-mat/0403409), while its gaps are usually too narrow, and its spin splittings have had only one test against measurement (Sakano et al., arXiv:1205.3005)."}, "notes": ["The bands, and so the gap, were made self-consistent with spin–orbit coupling, with no atom moved.", "The crystal has an inversion, which with time reversal keeps every level twofold, so no band's spins are split.", "Coordinates of k are in the reciprocal axes of the conventional cell.", "The remaining notes are on the crystal's structure and ground state.", "In a crystal of molecules, the gap in r²SCAN+rVV10 was typically 35 to 45% narrower than by G₀W₀ in our tests."], "structure": {"cell": {"a": 5.978, "b": 9.474, "c": 10.872, "alpha": 71.57, "beta": 86.59, "gamma": 82.04}, "sites": [["C", "2i", 0.0282, 0.2752, 0.4206], ["C", "2i", 0.1044, 0.4942, 0.5312], ["C", "2i", 0.1373, 0.6061, 0.5865], ["C", "2i", 0.2339, 0.2636, 0.4827], ["C", "2i", 0.2712, 0.3713, 0.5362], ["C", "2i", 0.3169, 0.1388, 0.0366], ["C", "2i", 0.3165, 0.7608, 0.8917], ["C", "2i", 0.384, 0.082, 0.165], ["C", "2i", 0.3839, 0.7036, 0.0198], ["C", "2i", 0.4304, 0.2446, 0.9459], ["C", "2i", 0.4313, 0.8652, 0.8005], ["H", "2i", -0.0005, 0.8102, 0.6215], ["H", "2i", 0.2952, 0.5968, 0.6347], ["H", "2i", 0.3622, 0.1693, 0.4877], ["H", "2i", 0.4289, 0.3634, 0.5838], ["I", "2i", 0.2114, 0.9248, 0.3009], ["I", "2i", 0.2159, 0.5444, 0.1556], ["F", "2i", 0.1415, 0.0923, -0.0024], ["F", "2i", 0.1408, 0.7136, 0.8528], ["F", "2i", 0.3564, 0.2957, 0.8246], ["F", "2i", 0.3623, 0.9123, 0.6779]], "relaxed_in": "r²SCAN+rVV10", "starting_structure": "a measured one from the Crystallography Open Database"}, "values": {"r²SCAN_gap_without_the_coupling_eV": 3.08, "r²SCAN_gap_with_the_coupling_eV": 3.09, "valence_top_at": "zone-boundary point k = (0.5, 0.5, 0)", "conduction_bottom_at": "Γ", "valence_spin_splitting_meV": 0, "valence_spin_splitting_coefficient_α_eV_Å": 0, "conduction_spin_splitting_meV": 0, "conduction_spin_splitting_coefficient_α_eV_Å": 0}, "ground_state": {"method": "r²SCAN+rVV10", "program": "dft", "energy_above_hull_meV_per_atom": 352, "magnetic_order": "none"}, "notes_on_the_results": {"notes": ["Without the coupling, neither edge is a threefold level that lies clear of the other bands, so no split-off energy is given.", "The remaining notes are on the crystal's structure and ground state.", "Its volume ends 8% smaller than in the measured structure from which it began. The calculation leaves out thermal and zero-point expansion."]}, "run_times": {"this_property": ["r²SCAN single point, 2 runs (42 atoms): 16 s (24 k-points) and 28 s (72 k-points) on 16 vCPUs (Intel Xeon).", "r²SCAN single point with band energies, 2 runs (42 atoms, 24 k-points): 11 s (bands at 52 k-points) and 25 s (bands at 26 k-points) on 16 vCPUs.", "r²SCAN+SOC single point with band energies (42 atoms, 24 k-points, with a search for the band edges over many further k-points): 40 s on 16 vCPUs (Intel Xeon).", "Together these used 32 vCPU-minutes."]}}